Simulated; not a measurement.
{"material": "amorphous Lu₀.₉Al₀.₁O₁.₅ on monolayer MoS₂", "family": "amorphous insulators on monolayer channels", "design": {"channel": "MoS2", "host": "Lu", "guest": "Al", "share": 0.1, "nitrogen": 0}, "what": "one periodic stack of amorphous Lu₀.₉Al₀.₁O₁.₅ and monolayer MoS₂, with two interfaces", "formula": "Al4Lu40Mo12H8O70S24", "method": "A stack is periodic, with one perfect trigonal prismatic sheet of 12 formula units between the two faces of a film of the insulator. The film was melted and quenched alone by the learned potential PET-MAD, with every mass set to 25 u, and four hydrogens on each face, which extra anions balance (two H₂O in an oxide). Restraints kept it within 21 Å, the anions apart, and each hydrogen on an anion near its face. That potential, with D3's dispersion, laid the sheet on the film and set the stack's height. Then r²SCAN+rVV10 relaxed its atoms for up to about eight steps at Γ, and r²SCAN at one other k-point lined up the sheet and the film's middle by the potentials at their atoms. The insulator's edges are medians over 6 cells of the glass alone, which PET-MAD quenched and r²SCAN relaxed. They are from PBE0 with 1/ε∞ of exact exchange, in one snapshot of PET-MAD's zero-point and 300 K vibrations. The sheet is cut from the 2H crystal, as r²SCAN+rVV10 relaxes that. Its edges are the free sheet's in HSE06, each moved as spin–orbit coupling moves r²SCAN's. The code is our DFT code, but for the crystal, the spin–orbit shifts and the glass's ε∞, which are VASP's.", "check_against_measurements": {"summary": "This method failed its check, against 20 barriers for holes by photoemission on MoS₂ and WS₂ of one or more layers. A change of insulator was 1.31 eV off (root mean square), where 0.5 was allowed and predicting no change gives 1.28. The values were 1.0 eV off, and the worst, one each of TiO₂ and ZnO, 2.5 eV. Three changes of channel on silica were 0.95 eV off, against 0.57. Six conduction edges by internal photoemission were from 0.4 eV too low to 1.4 eV too high. These figures are from before hydrogen was tethered to the anions in the melt. The channel's gap, which the barrier for electrons subtracts, is unchecked, as are the density, the permittivity and the bonds.", "properties": {}}, "caveats": ["The barriers rest on the dipoles of the film's faces, which the potential and the assumed amount of hydrogen set, and the standard errors leave that out. The potential feels no long-range field, and nothing keeps a film unpolarised. So a stack's barriers are for the film's middle, between faces whose own can differ by 2 eV. An insulator that is grown on a sheet may meet it quite differently, and its screening of the sheet's gap isn't included.", "A stack has a gap if r²SCAN gives it over 0.3 eV at its one k-point. The others are averaged in, and the mean is unsound if they are the majority.", "By our own rule, a cell is partly crystallised if its cations' strongest Bragg peak is over half a perfect crystal's. Glassy ones have 0.15 to 0.4 of it, and some lie between.", "The hybrid's gaps of these glasses can miss those of real films by about 2 eV either way. Silica's is 9.9 eV against a measured 8.9 (Afanas'ev and Stesmans, 2000).", "The quick quench leaves defects in some films, such as molecules of water, or silicon with under four anions."], "this_stack": {"electron_barrier_ev": 3.318, "hole_barrier_ev": 0.316, "r2scan_gap_at_one_k_point_ev": 1.043}, "mean_of_all_stacks": {"electron_barrier_ev": 3.189, "hole_barrier_ev": 0.446, "percent_with_a_gap": 100.0}, "partly_crystallised": false, "strongest_bragg_peak_of_the_cations": 0.381, "closest_pair_across_without_hydrogen": {"atoms": "S–O", "angstrom": 2.81}, "hydrogens_on_no_anion": 0, "oxygens_with_two_or_more_hydrogens": 1, "quench_ps": 14.7, "structure_from_learned_potential": {"lattice_angstrom": [[11.0, 0.0, 0.0], [-5.5, 9.526, 0.0], [0.0, 0.0, 24.868]], "sites_fractional": [["Mo", 0.1715, 0.677, 0.0455], ["S", 0.8376, 0.3441, 0.9841], ["S", 0.8402, 0.3452, 0.1087], ["Mo", 0.3365, 0.0109, 0.0475], ["S", 0.004, 0.6777, 0.9836], ["S", 0.0069, 0.679, 0.1076], ["Mo", 0.1711, 0.1776, 0.0467], ["S", 0.8383, 0.8441, 0.9839], ["S", 0.8387, 0.8453, 0.109], ["Mo", 0.337, 0.5103, 0.0466], ["S", 0.0054, 0.1771, 0.9838], ["S", 0.0044, 0.1778, 0.1089], ["Mo", 0.505, 0.8443, 0.0463], ["S", 0.1714, 0.5102, 0.9834], ["S", 0.1707, 0.5113, 0.1085], ["Mo", 0.5048, 0.3464, 0.0479], ["S", 0.1718, 0.0116, 0.9841], ["S", 0.17, 0.0112, 0.1095], ["Mo", 0.6727, 0.6783, 0.0467], ["S", 0.3385, 0.3442, 0.9844], ["S", 0.3365, 0.3449, 0.1097], ["Mo", 0.8387, 0.0106, 0.0463], ["S", 0.5056, 0.6764, 0.9847], ["S", 0.5047, 0.678, 0.1089], ["Mo", 0.6718, 0.1777, 0.047], ["S", 0.3389, 0.8474, 0.9838], ["S", 0.3376, 0.8432, 0.1087], ["Mo", 0.8379, 0.5114, 0.0465], ["S", 0.5033, 0.1791, 0.9866], ["S", 0.5047, 0.178, 0.11], ["Mo", 0.0046, 0.8449, 0.0462], ["S", 0.671, 0.5109, 0.9844], ["S", 0.6728, 0.5139, 0.1095], ["Mo", 0.0056, 0.3441, 0.046], ["S", 0.6715, 0.0114, 0.9839], ["S", 0.6719, 0.0105, 0.1089], ["O", 0.1944, 0.6601, 0.6586], ["Lu", 0.4459, 0.5704, 0.8264], ["O", 0.698, 0.2605, 0.6512], ["Lu", 0.9467, 0.3385, 0.3292], ["O", 0.43, 0.342, 0.3168], ["Lu", 0.9351, 0.3633, 0.6656], ["Lu", 0.7663, 0.6737, 0.7981], ["O", 0.2249, 0.0269, 0.4764], ["O", 0.9554, 0.727, 0.4044], ["O", 0.3876, 0.3881, 0.6773], ["Lu", 0.6191, 0.1832, 0.4103], ["O", 0.3882, 0.6505, 0.485], ["O", 0.8605, 0.3029, 0.4102], ["O", 0.6385, 0.7624, 0.7973], ["O", 0.139, 0.4918, 0.292], ["O", 0.7945, 0.8153, 0.6169], ["O", 0.7208, 0.6325, 0.7121], ["Lu", 0.358, 0.8568, 0.623], ["Lu", 0.5336, 0.4084, 0.5033], ["O", 0.6752, 0.885, 0.698], ["Lu", 0.9919, 0.0512, 0.3358], ["O", 0.2875, 0.7179, 0.3949], ["O", 0.9179, 0.9166, 0.7264], ["Lu", 0.4447, 0.9551, 0.8533], ["O", 0.4033, 0.7277, 0.8695], ["O", 0.4335, 0.9837, 0.4303], ["Lu", 0.4501, 0.0223, 0.5137], ["Lu", 0.8065, 0.0204, 0.7705], ["Lu", 0.8279, 0.812, 0.4451], ["Lu", 0.312, 0.5372, 0.6599], ["Lu", 0.2801, 0.4078, 0.3], ["O", 0.483, 0.9504, 0.6912], ["Lu", 0.2949, 0.704, 0.311], ["Lu", 0.3896, 0.2575, 0.6143], ["Lu", 0.2025, 0.881, 0.3977], ["Al", 0.6715, 0.0415, 0.3243], ["O", 0.0269, 0.1286, 0.8033], ["O", 0.4392, 0.6084, 0.253], ["O", 0.8751, 0.2077, 0.5938], ["O", 0.6287, 0.4356, 0.609], ["O", 0.623, 0.1716, 0.3233], ["O", 0.3184, 0.3473, 0.8176], ["O", 0.0241, 0.771, 0.6229], ["O", 0.5957, 0.6204, 0.5318], ["Lu", 0.5205, 0.4855, 0.3823], ["Lu", 0.2297, 0.3069, 0.7394], ["Lu", 0.6476, 0.8251, 0.5629], ["Lu", 0.2312, 0.5122, 0.4303], ["O", 0.606, 0.991, 0.8008], ["O", 0.489, 0.2167, 0.5434], ["O", 0.6783, 0.1679, 0.4935], ["O", 0.9098, 0.5275, 0.7038], ["Lu", 0.6338, 0.3634, 0.297], ["O", 0.2541, 0.8345, 0.5456], ["O", 0.1212, 0.3463, 0.6702], ["O", 0.1735, 0.0468, 0.3657], ["Lu", 0.4946, 0.808, 0.7494], ["O", 0.763, 0.4859, 0.5087], ["O", 0.9239, 0.492, 0.5911], ["Lu", 0.0857, 0.9701, 0.6667], ["Lu", 0.1098, 0.6056, 0.5468], ["Lu", 0.8458, 0.1284, 0.4604], ["Lu", 0.8082, 0.6331, 0.5774], ["O", 0.9474, 0.8032, 0.8366], ["O", 0.1155, 0.2855, 0.3614], ["O", 0.0635, 0.2373, 0.4895], ["O", 0.8458, 0.1768, 0.7161], ["Lu", 0.5161, 0.8203, 0.42], ["Lu", 0.3753, 0.0444, 0.7304], ["Lu", 0.7294, 0.3086, 0.5644], ["O", 0.6971, 0.3823, 0.2181], ["O", 0.1389, 0.1042, 0.5956], ["O", 0.3782, 0.5613, 0.357], ["Al", 0.0539, 0.6868, 0.6809], ["O", 0.5383, 0.8638, 0.3153], ["Lu", 0.6726, 0.4233, 0.6921], ["O", 0.3151, 0.0292, 0.6405], ["O", 0.9225, 0.7947, 0.5177], ["O", 0.6405, 0.7202, 0.3944], ["O", 0.9441, 0.0191, 0.4179], ["O", 0.0653, 0.541, 0.4673], ["O", 0.3613, 0.5776, 0.7466], ["Al", 0.7679, 0.797, 0.6866], ["O", 0.3561, 0.3834, 0.5575], ["O", 0.4479, 0.689, 0.6014], ["O", 0.1266, 0.837, 0.725], ["O", 0.6217, 0.3809, 0.4189], ["O", 0.3286, 0.8359, 0.7821], ["Lu", 0.1208, 0.9301, 0.5468], ["Lu", 0.6922, 0.0672, 0.6535], ["O", 0.6881, 0.0272, 0.3948], ["O", 0.6851, 0.5725, 0.3169], ["Lu", 0.8712, 0.5038, 0.4306], ["O", 0.6003, 0.5047, 0.8371], ["O", 0.2073, 0.4941, 0.5691], ["Lu", 0.9313, 0.6936, 0.3146], ["O", 0.5658, 0.1801, 0.8737], ["O", 0.8649, 0.8523, 0.3026], ["Lu", 0.4743, 0.2826, 0.826], ["O", 0.8591, 0.475, 0.3355], ["O", 0.1602, 0.7896, 0.3171], ["O", 0.3646, 0.3834, 0.4442], ["O", 0.2152, 0.1145, 0.7254], ["O", 0.5279, 0.2621, 0.7464], ["O", 0.5571, 0.9694, 0.5797], ["O", 0.3189, 0.0495, 0.8196], ["O", 0.9007, 0.6311, 0.2267], ["Lu", 0.6441, 0.7376, 0.3053], ["Lu", 0.0967, 0.9629, 0.7945], ["Lu", 0.0925, 0.2672, 0.5732], ["O", 0.8472, 0.1221, 0.301], ["Lu", 0.1819, 0.1738, 0.4347], ["O", 0.7077, 0.9049, 0.4852], ["Al", 0.394, 0.5617, 0.5451], ["H", 0.6901, 0.3174, 0.191], ["H", 0.9604, 0.6714, 0.1956], ["H", 0.8245, 0.5319, 0.2168], ["H", 0.4432, 0.6126, 0.2143], ["H", 0.6539, 0.2254, 0.8923], ["H", 0.2297, 0.7874, 0.7735], ["H", 0.417, 0.7185, 0.9073], ["H", 0.064, 0.1851, 0.8351]]}, "structure_after_r2scan": {"lattice_angstrom": [[11.0, 0.0, 0.0], [-5.5, 9.526, 0.0], [0.0, 0.0, 24.868]], "sites_fractional": [["Mo", 0.2203, 0.7588, 0.0402], ["S", 0.8871, 0.4261, 0.9782], ["S", 0.888, 0.4265, 0.1036], ["Mo", 0.388, 0.0943, 0.04], ["S", 0.0535, 0.759, 0.9773], ["S", 0.0553, 0.7603, 0.1032], ["Mo", 0.2212, 0.2599, 0.0405], ["S", 0.8877, 0.926, 0.9778], ["S", 0.8897, 0.927, 0.104], ["Mo", 0.387, 0.593, 0.0412], ["S", 0.0539, 0.2591, 0.978], ["S", 0.0547, 0.2592, 0.1036], ["Mo", 0.555, 0.9271, 0.0408], ["S", 0.22, 0.5913, 0.978], ["S", 0.2202, 0.5933, 0.1038], ["Mo", 0.5549, 0.4283, 0.0419], ["S", 0.2211, 0.0937, 0.9771], ["S", 0.2215, 0.0932, 0.103], ["Mo", 0.7231, 0.76, 0.0416], ["S", 0.3888, 0.428, 0.9779], ["S", 0.3864, 0.4262, 0.1041], ["Mo", 0.8877, 0.0925, 0.041], ["S", 0.5567, 0.7597, 0.9796], ["S", 0.5548, 0.7603, 0.1039], ["Mo", 0.7202, 0.2599, 0.0411], ["S", 0.3877, 0.926, 0.9774], ["S", 0.3872, 0.9268, 0.1028], ["Mo", 0.8877, 0.5933, 0.0409], ["S", 0.5553, 0.2647, 0.9791], ["S", 0.5524, 0.2588, 0.1038], ["Mo", 0.0548, 0.9265, 0.0403], ["S", 0.7213, 0.5935, 0.9783], ["S", 0.7225, 0.5937, 0.1046], ["Mo", 0.0541, 0.4259, 0.0409], ["S", 0.7216, 0.0938, 0.9781], ["S", 0.7208, 0.093, 0.1039], ["O", 0.1792, 0.6352, 0.663], ["Lu", 0.4282, 0.5416, 0.8272], ["O", 0.6829, 0.2379, 0.6544], ["Lu", 0.9328, 0.3134, 0.3303], ["O", 0.4193, 0.3212, 0.3166], ["Lu", 0.9188, 0.3406, 0.6686], ["Lu", 0.7516, 0.6499, 0.8011], ["O", 0.2086, 0.0003, 0.4777], ["O", 0.9393, 0.7019, 0.4056], ["O", 0.373, 0.3605, 0.6799], ["Lu", 0.6025, 0.1595, 0.4108], ["O", 0.3721, 0.624, 0.4865], ["O", 0.8459, 0.2792, 0.4111], ["O", 0.6227, 0.7378, 0.802], ["O", 0.1246, 0.4675, 0.2911], ["O", 0.7825, 0.7938, 0.6217], ["O", 0.6982, 0.6055, 0.7155], ["Lu", 0.3416, 0.8298, 0.6251], ["Lu", 0.5195, 0.3853, 0.5054], ["O", 0.6568, 0.8609, 0.7021], ["Lu", 0.9761, 0.0254, 0.3378], ["O", 0.271, 0.6927, 0.3967], ["O", 0.8952, 0.885, 0.7325], ["Lu", 0.4184, 0.9284, 0.8537], ["O", 0.3972, 0.7089, 0.8704], ["O", 0.4183, 0.9591, 0.4317], ["Lu", 0.4355, 0.9986, 0.5153], ["Lu", 0.7895, 0.9969, 0.7742], ["Lu", 0.8118, 0.7863, 0.4472], ["Lu", 0.2976, 0.5133, 0.6616], ["Lu", 0.2648, 0.3817, 0.3015], ["O", 0.465, 0.9267, 0.6942], ["Lu", 0.2811, 0.6789, 0.3128], ["Lu", 0.3678, 0.2291, 0.6153], ["Lu", 0.1875, 0.8561, 0.3997], ["Al", 0.6567, 0.0177, 0.3252], ["O", 0.0073, 0.1016, 0.8081], ["O", 0.4254, 0.5858, 0.2548], ["O", 0.8585, 0.1838, 0.5961], ["O", 0.6117, 0.411, 0.6103], ["O", 0.6117, 0.1508, 0.3229], ["O", 0.298, 0.3188, 0.8201], ["O", 0.0078, 0.7446, 0.6255], ["O", 0.5808, 0.5972, 0.5339], ["Lu", 0.5071, 0.4619, 0.3833], ["Lu", 0.2115, 0.28, 0.7402], ["Lu", 0.6355, 0.8022, 0.5652], ["Lu", 0.2147, 0.4863, 0.4325], ["O", 0.588, 0.9673, 0.8055], ["O", 0.4723, 0.1918, 0.5458], ["O", 0.6618, 0.1429, 0.4944], ["O", 0.89, 0.5035, 0.7063], ["Lu", 0.6242, 0.3432, 0.2963], ["O", 0.2389, 0.8096, 0.5479], ["O", 0.1059, 0.3227, 0.6719], ["O", 0.1573, 0.0213, 0.3675], ["Lu", 0.476, 0.7836, 0.7533], ["O", 0.7494, 0.4623, 0.5105], ["O", 0.9078, 0.4676, 0.5937], ["Lu", 0.0586, 0.9415, 0.6681], ["Lu", 0.0932, 0.5808, 0.5485], ["Lu", 0.8294, 0.1048, 0.4617], ["Lu", 0.7946, 0.6075, 0.5804], ["O", 0.9311, 0.7761, 0.8431], ["O", 0.1006, 0.2595, 0.3616], ["O", 0.0492, 0.218, 0.49], ["O", 0.8309, 0.152, 0.7192], ["Lu", 0.5016, 0.7954, 0.4218], ["Lu", 0.3511, 0.0166, 0.7305], ["Lu", 0.714, 0.2826, 0.5663], ["O", 0.6937, 0.3714, 0.2151], ["O", 0.1199, 0.0797, 0.5973], ["O", 0.3608, 0.5355, 0.3588], ["Al", 0.037, 0.6614, 0.6837], ["O", 0.5228, 0.8403, 0.3156], ["Lu", 0.6478, 0.3965, 0.6937], ["O", 0.2921, 0.0002, 0.6423], ["O", 0.9055, 0.7722, 0.5207], ["O", 0.6267, 0.697, 0.3947], ["O", 0.9278, 0.9937, 0.4201], ["O", 0.049, 0.5169, 0.4693], ["O", 0.3475, 0.5526, 0.7492], ["Al", 0.7464, 0.7704, 0.6907], ["O", 0.3389, 0.3594, 0.5595], ["O", 0.4341, 0.6658, 0.6036], ["O", 0.1058, 0.811, 0.7282], ["O", 0.6096, 0.359, 0.4201], ["O", 0.3041, 0.806, 0.7844], ["Lu", 0.1062, 0.9061, 0.5488], ["Lu", 0.6745, 0.0435, 0.6564], ["O", 0.6724, 0.0027, 0.3955], ["O", 0.673, 0.551, 0.3162], ["Lu", 0.8553, 0.4789, 0.4323], ["O", 0.5835, 0.4769, 0.8392], ["O", 0.1925, 0.4721, 0.5717], ["Lu", 0.9167, 0.6703, 0.3165], ["O", 0.5446, 0.1508, 0.8771], ["O", 0.8525, 0.8295, 0.3015], ["Lu", 0.4532, 0.2544, 0.827], ["O", 0.8438, 0.4504, 0.3345], ["O", 0.1452, 0.7643, 0.3183], ["O", 0.3516, 0.3578, 0.4456], ["O", 0.1899, 0.0852, 0.7271], ["O", 0.5049, 0.2326, 0.7486], ["O", 0.5425, 0.945, 0.5823], ["O", 0.296, 0.0236, 0.8223], ["O", 0.9063, 0.6183, 0.2245], ["Lu", 0.6317, 0.7159, 0.3059], ["Lu", 0.0743, 0.9356, 0.7976], ["Lu", 0.0753, 0.2439, 0.5743], ["O", 0.8322, 0.0978, 0.3019], ["Lu", 0.1673, 0.1494, 0.4367], ["O", 0.69, 0.8794, 0.4865], ["Al", 0.3797, 0.5388, 0.5469], ["H", 0.7099, 0.3027, 0.1975], ["H", 0.9925, 0.6307, 0.2097], ["H", 0.8279, 0.5188, 0.2163], ["H", 0.426, 0.5887, 0.2161], ["H", 0.6448, 0.1913, 0.8778], ["H", 0.2079, 0.7679, 0.7719], ["H", 0.4808, 0.7422, 0.8924], ["H", 0.0543, 0.1651, 0.8375]]}, "definitions": "The barrier for holes is the channel's valence edge less the insulator's, and that for electrons is the insulator's conduction edge less the channel's. By our own rule, the glass's valence edge passes over one filled level for every 20 anions, which in oxides usually puts it 0.2 to 0.7 eV under the highest, and with nitrogen can put it further. Its conduction edge passes over up to as many empty levels that are spread over fewer than ten atoms.", "run_times": ["r²SCAN and HSE06 on the channel in our DFT code, 2 runs (3 to 12 atoms): 8 to 30 s each on 16 vCPUs (AMD EPYC, Intel Xeon).", "melt, quench and vibrations of the glass with PET-MAD, 6 runs (100 atoms): 1,459 to 2,030 s each on 4 vCPUs (AMD EPYC, Intel Xeon).", "r²SCAN relaxation of the glass in our DFT code, 6 runs (100 atoms): 178 to 624 s each on 16 vCPUs (AMD EPYC, Intel Xeon).", "levels of the glass in our DFT code, once with HSE06 and twice with dielectric-dependent PBE0, 6 runs (100 atoms): 453 to 827 s each on 16 vCPUs (AMD EPYC, Intel Xeon).", "melt and quench of the film with PET-MAD, 16 runs (122 atoms): 729 to 2,105 s each on 4 vCPUs (AMD EPYC, Intel Xeon).", "relaxation of the sheet on the film with PET-MAD and D3, 16 runs (158 atoms): 280 to 616 s each on 4 vCPUs (AMD EPYC, Intel Xeon).", "r²SCAN+rVV10 relaxation of the stack in our DFT code, 16 runs (158 atoms): 95 to 241 s each on 16 vCPUs (AMD EPYC, Intel Xeon)."]}